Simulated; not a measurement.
{"formula": "MoGa4", "space_group": "Im-3m", "property": "surface energy and work function", "of": {"face": "(1 0 0)", "terminations": ["4 Ga, with Mo at 1.46 Å beneath it as cut", "Mo, with 4 Ga at 1.46 Å beneath it as cut"]}, "method": {"name": "r²SCAN on a slab", "program": "dft", "known_error": "In our r²SCAN tests, work functions were 0.2 eV too low on average and up to 0.7 (37 faces of 16 crystals), and five elements' mean surface energies within 21% of measurement; compounds' are untested."}, "notes": ["The surface stress is rough: in our test on one face of a metal, it went from 0.8 to 1.9 N/m with the mesh and the thickness.", "The cut breaks 11.7 Ga–Ga (2.92 Å) and 11.7 Mo–Ga (2.53 Å) bonds per nm², for the two new faces together.", "The slab's two sides differ, so its energy and stress are their means, and any pair of numbers is in the order of the terminations.", "The slab is bare and stoichiometric. A learned potential (PET-OMat) chose its cut and starting positions, from which r²SCAN relaxed it, with its middle held. A reconstruction may have been missed, and no other thickness was tried."], "caution": "Some of these results are doubtful; see the notes after them.", "structure": {"cell": {"a": 5.835}, "sites": [["Mo", "2a", 0, 0, 0], ["Ga", "8c", 0.25, 0.25, 0.25]], "relaxed_in": "r²SCAN", "starting_structure": "a calculated one, made by putting other elements into a structure from the Materials Project or the Crystallography Open Database and relaxing it with the learned potential PET-OMat", "slab": {"atoms": 50, "thickness_A": 14.6, "surface_cell": {"a": 8.25, "b": 8.25, "gamma": 90.0}}}, "values": {"mean_surface_energy_J_per_m2": 1.63, "work_function_eV": [4.02, 2.4], "mean_tensile_surface_stress_averaged_over_directions_N_per_m": 1.4, "outer_atoms_move_out_from_slab_middle_A": [{"Ga": {"least": -0.8, "greatest": 0.02}}, {"Mo": -0.09}]}, "ground_state": {"method": "r²SCAN", "program": "dft", "energy_above_hull_meV_per_atom": 0, "magnetic_order": "none"}, "notes_on_the_results": {"notes": ["Relaxing doubles the face's cell.", "It moves Ga atoms by up to 2.2 Å, so the values are of a face that has rearranged, and may no longer end as it was cut.", "Another cut of this face gives 1.72 J/m².", "The remaining notes are on the crystal's structure and ground state.", "Learned potentials relaxed some other structures of this formula and put them higher, and DFT didn't calculate them, so one may still be lower.", "The ground state's bands, in r²SCAN, touch or overlap only slightly, and that functional can close a real gap."]}, "run_times": {"this_property": ["The learned potential PET-OMat, first guess at the structure, which DFT may not use (5 atoms): 13 s on 4 vCPUs (AMD EPYC).", "The learned potential PET-OMat, screening and relaxations of candidate slabs, 3 runs (at most 112 atoms): from 46 s (1 face) to 3.2 min (7 faces) on 16 vCPUs (AMD EPYC), summing to 5.1 min.", "r²SCAN relaxation in a fixed cell, 5 runs (cell with vacuum): from 23 s (20 atoms, 64 k-points, 4 steps) to 4.8 min (60 atoms, 20 k-points, 9 steps) on 16 vCPUs, summing to 8.6 min.", "r²SCAN single point, 8 runs: from 16 s (20 atoms, 121 k-points, cell with vacuum) to 3.2 min (60 atoms, 42 k-points, cell with vacuum) on 16 vCPUs, summing to 7.8 min.", "r²SCAN single point (5 atoms, 1,936 k-points): 44 s on 4 vCPUs (Intel Xeon).", "Together these used 5.8 vCPU-hours.", "These runs were for 5 cuts of its faces together."]}}